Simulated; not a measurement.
{"formula": "C34H30O8", "space_group": "P-1", "property": "refractive index and optical absorption", "method": {"name": "r²SCAN+rVV10 by independent particles, moved to HSE06's gap, without excitons, local fields, phonons or spin–orbit coupling", "program": "dft", "known_error": "In our tests on three crystals of molecules or rare-gas atoms the refractive index was 6 to 9% too high, partly because their relaxed cells are denser than the measured ones."}, "notes": ["Local fields, which are strong in a molecule or a molecular ion, would lower the index most along its bonds, and can halve the birefringence, though they hardly changed a carbonate's.", "The onsets rest on HSE06's gap, which is too narrow in such crystals, and leave out excitons, which lower a real edge and so take back much of that error, or reverse it. In our two tests, that gap lay 0.3 and 0.4 eV above the measured edge of absorption.", "Coordinates of k are in the reciprocal axes of the conventional cell.", "The remaining notes are on the crystal's structure and ground state.", "In a crystal of molecules, the gap in r²SCAN+rVV10 was typically 35 to 45% narrower than by G₀W₀ in our tests."], "values": {"refractive_index_at_long_wavelengths": 1.85, "electronic_permittivity": 3.5, "refractive_index_at_589_nm": 1.99, "refractive_index_at_589_nm_by_polarisation": {"at 4° from c": 1.52, "nearly perpendicular to the ac plane": 1.88, "at 22° from a": 2.58}, "birefringence_at_long_wavelengths": 0.729, "birefringence_at_589_nm": 1.063, "abbe_number": 4.9, "onset_of_direct_absorption_at_1_per_μm_eV": 2.9, "onset_above_band_gap_eV": 0.0, "onset_of_direct_absorption_at_10_per_μm_eV": 2.91, "direct_absorption_at_589_nm_per_μm": 0, "efficiency_of_an_ideal_solar_cell_0.5_μm_thick_by_direct_absorption_percent": 5.8}, "structure": {"cell": {"a": 8.979, "b": 9.502, "c": 9.79, "alpha": 69.82, "beta": 66.05, "gamma": 65.86}, "sites": [["C", "2i", 0.0088, 0.4289, 0.3466], ["C", "2i", 0.0185, 0.0372, 0.6481], ["C", "2i", 0.0953, 0.0456, 0.7551], ["C", "2i", 0.1387, 0.2518, -0.0045], ["C", "2i", 0.1429, 0.5571, 0.608], ["C", "2i", 0.1843, 0.4168, 0.2929], ["C", "2i", 0.2348, 0.5531, 0.2267], ["C", "2i", 0.3111, 0.2697, 0.3054], ["C", "2i", 0.3276, 0.1943, 0.9764], ["C", "2i", 0.3215, 0.5306, 0.5547], ["C", "2i", 0.3916, 0.6556, 0.4843], ["C", "2i", 0.3904, 0.9011, 0.7302], ["C", "2i", 0.4068, 0.5426, 0.1771], ["C", "2i", 0.4329, 0.3745, 0.5697], ["C", "2i", 0.4506, 0.6924, 0.1127], ["C", "2i", 0.4677, 0.6045, 0.8101], ["C", "2i", 0.4834, 0.2594, 0.253], ["H", "2i", 0.0006, 0.0581, 0.8673], ["H", "2i", 0.0317, 0.0624, 0.3055], ["H", "2i", 0.0863, 0.8544, 0.3684], ["H", "2i", 0.0643, 0.3197, 0.0851], ["H", "2i", 0.0947, 0.1503, 0.0268], ["H", "2i", 0.1139, 0.3263, 0.8888], ["H", "2i", 0.1149, 0.0235, 0.537], ["H", "2i", 0.1506, 0.1417, 0.7095], ["H", "2i", 0.1396, 0.6683, 0.2147], ["H", "2i", 0.2767, 0.1622, 0.3558], ["H", "2i", 0.3075, 0.7765, 0.4729], ["H", "2i", 0.3568, 0.1242, 0.0825], ["H", "2i", 0.3339, 0.6127, 0.8489], ["H", "2i", 0.4028, 0.1236, 0.8894], ["H", "2i", 0.3809, 0.2771, 0.6222], ["O", "2i", 0.2293, 0.8976, 0.7795], ["O", "2i", 0.3451, 0.8228, 0.0995], ["O", "2i", 0.3814, 0.3335, 0.927], ["O", "2i", 0.431, 0.0208, 0.6766]], "relaxed_in": "r²SCAN+rVV10", "starting_structure": "a measured one from the Crystallography Open Database"}, "ground_state": {"method": "r²SCAN+rVV10", "program": "dft", "energy_above_hull_meV_per_atom": 224, "magnetic_order": "none"}, "notes_on_the_results": {"notes": ["Every transition is moved up by 0.59 eV, which makes the least direct gap 2.90 eV, as in HSE06. That is also its band gap.", "The transition across r²SCAN+rVV10's least direct gap, at the zone-boundary point k = (0.5, 0, 0), is allowed: its Kane energy 2|p|²/m is 3.79 eV, as a mean over polarisations.", "Some polarisation reaches 1 per μm at 2.90 eV, and at 3.40 eV all of them do, a spread of 0.50 eV. The first polarisation lies at 16° from a and the last at 19° from c, 79° apart.", "Up to 10 eV, the mean ε₂, smoothed by 0.1 eV, has peaks of 6.4 at 3.1 eV, 2.5 at 5.9 eV and 2.0 at 7.7 eV.", "The mean indices, the absorption, its onsets and the efficiency are from n and k averaged over the three principal polarisations, whose permittivities are the eigenvalues of the complex tensor. The electronic permittivity is the mean of those eigenvalues in the static limit, and so needn't be the mean index squared.", "Sunlight (AM1.5G) offers 2.5 mA/cm² above the band gap of 2.90 eV, of which a film 500 nm thick on a mirror, with no reflection at its front, absorbs 2.4. With only the radiative loss of a perfect absorber with that gap, a film's efficiency would be 5.8%."]}, "run_times": {"this_property": ["HSE06 single point with band energies (72 atoms, 18 k-points, bands at 8 k-points): 74 s on 32 vCPUs (Intel Xeon).", "r²SCAN+rVV10 single point with independent-particle optics (72 atoms, 36 k-points, 276 bands, k·p interpolation between the k-points): 87 s on 16 vCPUs (Intel Xeon).", "r²SCAN+rVV10 single point with independent-particle optics (72 atoms, 36 k-points, 1 k-point for the optics, 92 empty bands): 68 s on 16 vCPUs (Intel Xeon).", "Together these used 81 vCPU-minutes."]}}